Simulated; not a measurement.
{"formula": "LaIn0.625Sc0.375O3", "space_group": "Pnma", "property": "random alloy", "of": {"alloy": "LaIn1-xScxO3", "x": 0.375}, "method": {"name": "r²SCAN on a special quasirandom cell of 120 atoms, at 0 K and without the entropy of mixing; the gap is HSE06's without spin–orbit coupling, self-consistent on one k-point, plus what a dense mesh adds in the end members, and with degenerate band edges averaged", "program": "The DFT code, and icet 4.0 for the arrangement", "known_error": "In our tests on seven alloys with a gap and no moments, whose interaction parameters were between 0 and 0.25 eV, those lay 0.03 eV from measured or fitted values on average, usually above."}, "notes": ["The distances are means over each shared site's 6 nearest atoms."], "values": {"band_gap_eV": null, "end_members_gaps_in_this_structure_eV": {"LaInO3": 4.31, "LaScO3": 5.85}, "mixing_energy_meV_per_atom": 1.0, "interaction_parameter_eV_per_shared_site": 0.021, "formation_energy_eV_per_atom": -3.185, "density_g_per_cm3": 6.63, "volume_Å3_per_atom": 13.79, "volume_above_vegards_law_percent": 0.0, "mean_nearest_neighbour_distances_Å": {"In–O": 2.17, "Sc–O": 2.11}}, "structure": {"cell": {"a": 5.891, "b": 8.194, "c": 5.715}, "sites": [["La", "4c", 0.05, 0.25, 0.4863], [{"In": 0.625, "Sc": 0.375}, "4a", 0, 0, 0], ["O", "4c", 0.4599, 0.25, 0.6073], ["O", "8d", 0.2006, 0.557, 0.6992]], "relaxed_in": "r²SCAN", "starting_structure": "one between the relaxed LaInO3 and LaScO3, both begun in the structure of LaInO3, which is a measured one from the Crystallography Open Database"}, "ground_state": {"method": "r²SCAN", "program": "dft", "energy_above_hull_meV_per_atom": 1}, "notes_on_the_results": {"notes": ["Its gap in HSE06 has no value. Taken as they stand, this cell's levels give 5.27 eV, but that is 0.4 eV above the line between the end members' gaps, and so small a cell probably lacks the clusters that would narrow it.", "The structure is the supercell's average, in LaInO3's symmetry, and the atoms lie up to 0.08 Å from its sites. A learned potential took the relaxation's first steps, and DFT finished it.", "The formation energy is relative to double hcp La, tetragonal In, hcp Sc (ferromagnetic in r²SCAN, unlike the real metal; the moments lower that metal by about 40 meV per Sc atom) and O₂ molecules."]}, "run_times": {"this_property": ["r²SCAN single point (20 atoms, 36 k-points, spin-polarised): 3 s on one H100 GPU.", "r²SCAN single point (20 atoms, 150 k-points): 24 s on 4 vCPUs (Intel Xeon 6975P-C).", "r²SCAN relaxation (20 atoms, 36 k-points, 6 steps): 4 s on one H100 GPU.", "r²SCAN single point with band energies, 2 runs (20 atoms, 36 k-points): 9 s (bands at 4 k-points) and 50 s (bands at 72 k-points) on 4 vCPUs (Intel Xeon).", "The learned potential PET-MAD, first guess at the structure, which DFT may not use (20 atoms): 13 s on 4 vCPUs (Intel Xeon).", "r²SCAN single point, 5 runs (20 atoms): from 12 s (36 k-points, spin-polarised) to 50 s (150 k-points) on 4 vCPUs, summing to 2.0 min.", "r²SCAN relaxation, 3 runs (20 atoms): from 8 s (24 k-points, 2 steps) to 12 s (24 k-points, 6 steps) on 4 vCPUs (AMD EPYC), summing to 32 s.", "r²SCAN relaxation (120 atoms, 2×2×2 k-mesh, 4 steps): 82 s on 16 vCPUs (Intel Xeon).", "r²SCAN single point with band energies, 2 runs: 11 s (20 atoms, 36 k-points, bands at 72 k-points) and 53 s (120 atoms, 1 k-point, bands at 8 k-points) on 16 vCPUs (Intel Xeon).", "r²SCAN single point with band energies, 4 runs (20 atoms): from 10 s (6 k-points, bands at 5 k-points) to 24 s (36 k-points, bands at 15 k-points) on 4 vCPUs (Intel Xeon), summing to 73 s.", "The learned potential PET-MAD, relaxations of the shaken end members, with the choice of their supercell (120 atoms): 44 s on 4 vCPUs (Intel Xeon).", "HSE06 single point with band energies, 4 runs (20 atoms, bands at 5 k-points): from 20 s (24 k-points) to 49 s (6 k-points) on 16 vCPUs (Intel Xeon), summing to 2.0 min.", "icet and the learned potential PET-MAD, search for a special quasirandom structure, and its relaxation to start DFT from (120 atoms): 47 s on 4 vCPUs (Intel Xeon).", "r²SCAN+SOC single point with band energies (20 atoms, 6 k-points, bands at 5 k-points): 7 s on 16 vCPUs (Intel Xeon).", "r²SCAN+SOC single point with band energies (20 atoms, 6 k-points, bands at 5 k-points): 26 s on 4 vCPUs (Intel Xeon).", "HSE06 single point with unfolded bands (120 atoms, 1 k-point, bands at 5 k-points): 50 min on 16 vCPUs (Intel Xeon).", "Together these used 15 vCPU-hours and 6 s of an H100.", "Its runs, timed or not, include those on its pure end members."]}}